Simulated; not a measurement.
{"formula": "Zr2IrSi2", "space_group": "C2/m", "property": "electric field gradients and quadrupole couplings", "method": {"name": "r²SCAN", "program": "dft", "known_error": "These runs use's own PAW data, which differ from the ground state's."}, "notes": ["The gradients are for atoms at rest. Vzz is the tensor's principal value of largest size. A coupling is the size of eQVzz/h, for the isotope's tabulated quadrupole moment Q (Stone, IAEA, INDC(NDS)-0833, 2021). A site's number counts its element's sites in the structure's order.", "Spin–orbit coupling is left out, which can move the gradients at and beside Ir. In our tests it moved some heavy elements' by next to nothing, and Bi's in Bi₂Se₃ by over half."], "caution": "Some of these results are doubtful; see the notes after them.", "structure": {"cell": {"a": 10.171, "b": 3.982, "c": 9.515, "beta": 118.63}, "sites": [["Zr", "4i", 0.0097, 0, 0.182], ["Zr", "4i", 0.1847, 0, 0.6019], ["Ir", "4i", 0.2775, 0, 0.1302], ["Si", "4i", 0.3655, 0, 0.9315], ["Si", "4i", 0.4812, 0, 0.6198]], "relaxed_in": "r²SCAN", "starting_structure": "a calculated one from the Alexandria database"}, "values": {"sites": {"Zr1": {"Vzz_1e21_V_per_m2": -2.45, "asymmetry": 0.91, "isotope": "91Zr", "quadrupole_coupling_size_MHz": 10.4, "highest_NQR_line_MHz": 2.8}, "Zr2": {"Vzz_1e21_V_per_m2": -4.81, "asymmetry": 0.33, "isotope": "91Zr", "quadrupole_coupling_size_MHz": 20.5, "highest_NQR_line_MHz": 6.01}, "Ir": {"Vzz_1e21_V_per_m2": 12.5, "asymmetry": 0.66, "Vzz_axis": "at 86° to its shortest bond (to Si)", "isotope": "191Ir", "quadrupole_coupling_size_MHz": 247, "highest_NQR_line_MHz": 132}, "Si1": {"Vzz_1e21_V_per_m2": -1.81, "asymmetry": 0.95}, "Si2": {"Vzz_1e21_V_per_m2": 2.39, "asymmetry": 0.58}}}, "ground_state": {"method": "r²SCAN", "program": "dft", "energy_above_hull_meV_per_atom": 38, "magnetic_order": "none"}, "notes_on_the_results": {"notes": ["By Löwdin's projections in the DFT code, Ir's d orbitals hold 8.09 electrons, and dxy + dx²−y² − (dxz + dyz)/2 − dz² is +0.04, with z along the axis of Vzz. These counts move charge from anions to cations, so they compare only between sites with like neighbours, and to about 0.03 electron. A positive imbalance makes Vzz more positive, but uneven p orbitals, which aren't counted, often outweigh it.", "The gradient at Ir is less sure than the known error says.", "At Zr1, Zr2, Si1 and Si2, a coarser mesh of k-points may change the gradient by up to a quarter, or by 0.04 × 10²¹ V/m² where it is small.", "Where the asymmetry is near 1, Vzz's sign and axis say little.", "The remaining notes are on the crystal's structure and ground state.", "Another structure of this formula, one from Alexandria in space group P4/mbm, lies 25 meV per atom below the crystal."]}, "run_times": {"this_property": ["r²SCAN single point with electric field gradients (10 atoms, 2,500 k-points): 66 s on 16 vCPUs (Intel Xeon).", "r²SCAN single point with electric field gradients on a coarser k-mesh as a check (10 atoms, 1,323 k-points): 88 s on 4 vCPUs (Intel Xeon).", "r²SCAN single point (10 atoms, 540 k-points): 14 s on 16 vCPUs (AMD EPYC).", "Together these used 27 vCPU-minutes."]}}